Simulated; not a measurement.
{"formula": "Sr3LaAs3", "space_group": "P2_13", "property": "relaxed structure and formation energy", "method": {"name": "r²SCAN+rVV10", "program": "dft"}, "notes": ["A learned potential took the relaxation's first steps, and DFT finished it. No distortion of lower symmetry was looked for, except any that an order of spins or orbitals brings, so the crystal may be unstable against one.", "The hull is built from a list of measured and predicted phases of these elements, in the same method. Most of those were relaxed by a learned potential and then loosely by DFT, which in a few left the potential's cell as it was.", "A label such as Sr1 counts that element's sites, in the structure's order.", "Our list of phases has no other structure of this formula, so none was compared.", "The gap in r²SCAN+rVV10 is typically 20 to 30% too narrow, by our tests."], "structure": {"cell": {"a": 9.37}, "sites": [["Sr", "4a", 0.0667, 0.0667, 0.0667], ["Sr", "4a", 0.5701, 0.5701, 0.5701], ["Sr", "4a", 0.8145, 0.8145, 0.8145], ["La", "4a", 0.314, 0.314, 0.314], ["As", "12b", 0.007, 0.2503, 0.3789]], "relaxed_in": "r²SCAN+rVV10", "before_relaxation": {"source": "a calculated one from the Alexandria database", "space_group": "P2_13", "cell": {"a": 9.452}, "sites": [["Sr", "4a", 0.0655, 0.0655, 0.0655], ["Sr", "4a", 0.5685, 0.5685, 0.5685], ["Sr", "4a", 0.8135, 0.8135, 0.8135], ["La", "4a", 0.3121, 0.3121, 0.3121], ["As", "12b", 0.0075, 0.2506, 0.379]]}}, "values": {"formation_energy_eV_per_atom": -1.512, "energy_above_hull_meV_per_atom": 0, "cohesive_energy_eV_per_atom": 4.26, "band_gap_eV": 1.4, "gap_is_direct": true, "least_direct_gap_eV": 1.4, "density_g_per_cm3": 5.06, "volume_Å3_per_atom": 29.38, "magnetic_order": "none", "dimensions_of_bonding": 3, "is_polar": false, "nearest_neighbours_Å": {"La–As": 3.0, "Sr–As": 3.09}, "neighbours": {"Sr1": "6 As (3 at 3.09 and 3 at 3.44 Å) [SrAs₆ octahedron, uneven bonds, angles 78 to 108°]", "Sr2": "6 As (3 at 3.10 and 3 at 3.42 Å)", "Sr3": "6 As (3 at 3.13 and 3 at 3.38 Å) and 3 La at 3.68 Å [SrAs₆ octahedron, angles 80 to 106°]", "La": "6 As (3 at 3.00 and 3 at 3.45 Å) and 3 Sr at 3.68 Å", "As": "2 La at 3.00 and 3.45 Å and 6 Sr at 3.09 to 3.44 Å"}, "shortest_distances_of_other_pairs_Å": {"Sr–Sr": 3.64}, "lowest_mixture_of_other_formulas": [{"formula": "Sr3As2", "space_group": "Pnma", "share_of_atoms": 0.714, "formation_energy_eV_per_atom": -1.357, "structure_is_by_analogy": true}, {"formula": "LaAs", "space_group": "Fm-3m", "share_of_atoms": 0.286, "formation_energy_eV_per_atom": -1.834, "structure_is_from": "the Materials Project"}], "energy_above_that_mixture_meV_per_atom": -19}, "notes_on_the_results": {"notes": ["Through their 6 As, Sr1 and Sr2 each share faces with 4 Sr and 1 La, edges with 3 Sr and 3 La, and corners with 12 Sr (Sr–As–Sr 130 to 162°) and 3 La. Through its 6 As, Sr3 shares faces with 2 Sr and 3 La, edges with 6 Sr, and corners with 12 Sr (Sr–As–Sr 132 to 137°) and 3 La. Through its 6 As, La shares faces with 5 Sr, edges with 6 Sr, and corners with 9 Sr and 6 La (La–As–La 135°).", "The formation energy is relative to fcc Sr (ferromagnetic in r²SCAN+rVV10, unlike the real metal; the moments lower that metal by about 8 meV per Sr atom), double hcp La and grey As.", "The relaxed crystal is itself among the listed phases, one from Alexandria.", "No moments survive from a start with parallel spins.", "The band gap is direct, at Γ."], "on_the_method": {"known_error": "On compounds with a large volume per atom in our tests, it missed measured formation enthalpies by 0.06 eV per atom and volumes by 1.7% on average. Its competing phases and elements may have used any of our builds. Put on one zero, their energies agreed within 0.13 meV per atom in nine of ten, but about one magnetic run in fifty ended in another state."}}, "run_times": {"relaxation_and_ground_state": ["The learned potential PET-MAD, first guess at the structure, which DFT may not use (28 atoms): 11 s on 4 vCPUs (AMD EPYC).", "r²SCAN+rVV10 single point, 2 runs (28 atoms): 15 s (54 k-points) and 16 s (3×3×3 k-mesh, spin-polarised) on 16 vCPUs (AMD EPYC).", "r²SCAN+rVV10 relaxation (28 atoms, 3×3×3 k-mesh, 5 steps): 18 s on 16 vCPUs (AMD EPYC).", "r²SCAN+rVV10 single point with band energies, 2 runs (28 atoms, 3×3×3 k-mesh): 12 s (bands at 3 k-points) and 41 s (bands at 31 k-points) on 16 vCPUs (AMD EPYC).", "Together these used 28 vCPU-minutes."]}}